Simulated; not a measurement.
{"material": "amorphous Hf₆₈Te₃₂ oxide", "family": "optical oxide films and glasses", "design": {"base": "Hf", "second": "Te", "second_percent": 32, "third": null, "third_percent": 0, "fourth": null, "fourth_percent": 0}, "nominal_atomic_percent": {"Hf": 22.67, "O": 66.67, "Te": 10.67}, "method": "One cell of this glass, which learned potentials quenched from the melt and DFT then relaxed. One cell's values scatter about the glass's. Springs kept the hot anions from pairing. So fast a quench leaves more disorder than a real glass has, and the composition may really crystallise or unmix. VASP then calculated the cells in r²SCAN+rVV10 at one k-point, without spin. A cell counts as relaxed if no force is over 0.15 eV/Å. A learned potential proposes how the ions follow a strain or a field, and directions in which it slides are pinned. That can leave one cell's modulus a fifth too high. The moduli are Voigt's averages, an upper bound. Neighbours are counted within 1.32 times the cation's usual distance to its three nearest anions, and their means are over the cations. The mean bond length averages each kind of bond's median. The formation energy is from the elements' crystals and molecules, whose runs had their own cutoff and k-meshes, with no correction. The electrons' responses are plain r²SCAN's. The spectrum is of independent electrons on a finer mesh, with the empty bands raised by HSE06's shift. Tauc's line is fitted where α is 30,000 to 200,000 per cm, and no gap is given where it ends well below the cells' lowest transitions. The index is at 633 nm, from ε∞ in a finite field, with that spectrum's dispersion.", "check_against_measurements": {"summary": "Against measurements on dense films and bulk glasses of oxides and oxynitrides, this method's mean error, and its root-mean-square error in a change, were: density 1% low and 5% (45 cases); Young's modulus 18% low and 21% (29 cases); index 1% high and 3% (34 cases); dielectric constant κ 3% low and 37% (76 cases); Tauc gap 13% low and 23% (31 cases, and 1 with no value). Over amorphous materials of all sorts, they were 1% high and 2% for 50 bond lengths, and 1% high and 13% for 53 coordination numbers. No formation energy or thermal conductivity was compared.", "properties": {"density": {"bar": "met", "least_change_taken_as_resolved": "12%"}, "Young's modulus": {"bar": "missed, with an error in a change of 21% (23% among films), against a bar of 11% and 64% for predicting no change", "least_change_taken_as_resolved": "26%"}, "refractive index": {"bar": "missed, with an error in a change of 4.1% among films, against a bar of 3.5% and 19% for predicting no change", "least_change_taken_as_resolved": "7%"}, "dielectric constant κ": {"bar": "missed, with an error in a change of 37% (45% among films), against a bar of 15% and 90% for predicting no change", "least_change_taken_as_resolved": "57%"}, "Tauc gap": {"bar": "missed, with an error in a change of 23%, against a bar of 9% and 39% for predicting no change", "least_change_taken_as_resolved": "26%"}, "mean bond length": {"bar": "missed, with an error in a change of 2.7% among films, against a bar of 2% and 22% for predicting no change", "least_change_taken_as_resolved": "4%"}, "mean coordination number": {"bar": "missed, with an error in a change of 13% (15% among films), against a bar of 10% and 69% for predicting no change", "least_change_taken_as_resolved": "17%"}}}, "atoms_in_the_cell": {"Hf": 23, "O": 68, "Te": 11}, "density_g_per_cm3": 7.73, "youngs_modulus_gpa": 91.088, "mean_coordination": 5.824, "mean_bond_length_angstrom": 2.094, "formation_energy_ev_per_atom": -2.87, "bulk_modulus_gpa": 67.17, "shear_modulus_gpa": 35.749, "failures": [], "structure_from_the_learned_potential": {"cubic_cell_side_angstrom": 11.261, "positions_angstrom": {"Hf": [[7.067, 0.203, 5.554], [8.615, 9.236, 3.162], [6.022, 9.636, 1.345], [3.491, 0.498, 2.348], [8.963, 11.042, 0.169], [2.379, 5.239, 4.357], [5.091, 2.749, 4.82], [3.202, 7.526, 7.495], [7.045, 1.635, 1.967], [10.452, 10.118, 5.425], [9.251, 1.212, 7.769], [4.087, 3.793, 1.878], [9.035, 6.673, 7.902], [9.983, 7.652, 0.23], [1.643, 8.513, 4.569], [7.575, 9.782, 9.03], [0.48, 5.098, 1.5], [5.508, 5.474, 6.634], [0.294, 10.443, 2.364], [8.435, 3.949, 6.22], [5.093, 8.285, 4.308], [10.275, 6.238, 4.194], [0.957, 5.846, 9.635]], "O": [[3.051, 6.642, 9.583], [10.515, 6.521, 2.117], [5.491, 9.878, 8.529], [7.823, 10.738, 1.905], [5.338, 0.352, 1.565], [9.885, 8.502, 7.154], [10.463, 2.74, 6.345], [8.494, 3.14, 8.274], [7.661, 7.868, 8.578], [7.639, 11.086, 7.448], [3.342, 6.012, 6.177], [9.61, 5.814, 6.121], [3.497, 11.101, 4.323], [5.53, 9.952, 5.65], [3.409, 8.704, 5.721], [3.863, 2.208, 3.296], [5.038, 4.592, 8.785], [7.647, 8.174, 1.246], [3.971, 9.584, 2.338], [4.244, 4.933, 0.162], [5.032, 7.002, 7.985], [2.051, 2.083, 7.496], [1.808, 3.581, 5.344], [10.765, 2.221, 9.105], [5.228, 7.525, 2.061], [0.948, 9.206, 6.454], [1.299, 1.109, 2.379], [4.309, 3.607, 6.676], [9.984, 10.866, 3.505], [9.196, 4.272, 4.197], [5.894, 6.862, 5.248], [2.324, 4.288, 8.882], [4.519, 8.934, 11.093], [8.101, 1.592, 0.31], [8.697, 1.992, 3.001], [0.325, 4.318, 10.816], [0.734, 6.799, 0.115], [6.014, 3.34, 1.882], [6.35, 1.372, 4.021], [10.083, 9.21, 1.567], [3.158, 2.229, 0.9], [8.948, 0.166, 9.451], [10.267, 5.032, 8.739], [0.946, 10.409, 4.331], [10.514, 7.299, 9.429], [6.564, 4.028, 5.439], [8.171, 1.858, 6.042], [10.378, 8.34, 4.294], [9.188, 9.19, 10.432], [0.365, 4.754, 3.598], [8.662, 6.057, 0.344], [5.101, 1.158, 6.247], [2.296, 11.027, 0.583], [7.451, 5.418, 7.391], [1.189, 7.161, 7.955], [10.896, 0.267, 0.645], [1.488, 8.739, 2.466], [2.883, 9.302, 8.683], [6.543, 9.276, 3.379], [10.606, 0.025, 6.983], [6.831, 10.275, 10.832], [8.373, 10.009, 5.087], [10.644, 3.353, 1.676], [0.971, 6.69, 4.938], [2.403, 5.077, 2.191], [8.328, 6.98, 3.387], [4.266, 4.52, 3.933], [3.228, 7.336, 3.616]], "Te": [[7.403, 6.359, 1.801], [10.294, 2.817, 3.483], [1.304, 1.432, 0.446], [3.908, 10.868, 6.122], [0.817, 3.513, 6.956], [4.135, 10.246, 9.753], [0.172, 8.854, 8.206], [9.677, 3.556, 9.858], [3.249, 7.907, 1.706], [4.837, 6.071, 10.007], [3.641, 3.044, 8.386]]}}, "structure_relaxed_by_dft": {"cubic_cell_side_angstrom": 11.232, "positions_angstrom": {"Hf": [[7.055, 0.198, 5.521], [8.602, 9.218, 3.157], [6.014, 9.605, 1.331], [3.49, 0.491, 2.351], [8.938, 11.012, 0.156], [2.38, 5.213, 4.351], [5.079, 2.745, 4.794], [3.176, 7.496, 7.479], [7.021, 1.625, 1.94], [10.442, 10.105, 5.409], [9.227, 1.202, 7.743], [4.073, 3.793, 1.861], [9.01, 6.659, 7.9], [9.921, 7.626, 0.236], [1.632, 8.476, 4.551], [7.559, 9.75, 8.993], [0.469, 5.084, 1.502], [5.5, 5.46, 6.611], [0.307, 10.41, 2.343], [8.416, 3.945, 6.204], [5.074, 8.284, 4.302], [10.244, 6.221, 4.195], [0.962, 5.838, 9.63]], "O": [[3.045, 6.647, 9.577], [10.436, 6.482, 2.108], [5.478, 9.896, 8.512], [7.803, 10.717, 1.899], [5.317, 0.34, 1.538], [9.838, 8.501, 7.17], [10.448, 2.738, 6.346], [8.453, 3.122, 8.262], [7.622, 7.818, 8.602], [7.615, 11.06, 7.411], [3.326, 5.983, 6.156], [9.584, 5.81, 6.11], [3.507, 11.078, 4.315], [5.504, 9.932, 5.642], [3.391, 8.68, 5.714], [3.829, 2.212, 3.283], [5.028, 4.587, 8.778], [7.661, 8.146, 1.259], [3.967, 9.535, 2.351], [4.239, 4.949, 0.162], [5.005, 6.981, 7.97], [2.046, 2.103, 7.49], [1.824, 3.516, 5.294], [10.706, 2.214, 9.105], [5.242, 7.504, 2.051], [0.925, 9.158, 6.433], [1.295, 1.123, 2.375], [4.293, 3.602, 6.655], [9.967, 10.853, 3.48], [9.188, 4.252, 4.184], [5.877, 6.855, 5.234], [2.327, 4.302, 8.85], [4.519, 8.935, 11.054], [8.077, 1.592, 0.275], [8.664, 2.025, 2.97], [0.325, 4.31, 10.798], [0.73, 6.787, 0.141], [5.992, 3.331, 1.864], [6.321, 1.359, 3.987], [10.07, 9.187, 1.559], [3.154, 2.212, 0.877], [8.923, 0.147, 9.411], [10.23, 5.011, 8.718], [0.966, 10.376, 4.305], [10.489, 7.279, 9.427], [6.549, 4.019, 5.417], [8.163, 1.853, 6.002], [10.373, 8.321, 4.289], [9.168, 9.163, 10.393], [0.361, 4.731, 3.593], [8.592, 6.03, 0.33], [5.092, 1.154, 6.229], [2.265, 10.972, 0.612], [7.433, 5.398, 7.377], [1.16, 7.136, 7.934], [10.871, 0.28, 0.64], [1.489, 8.687, 2.445], [2.895, 9.285, 8.646], [6.531, 9.274, 3.375], [10.599, 0.013, 6.988], [6.836, 10.247, 10.804], [8.375, 9.986, 5.071], [10.647, 3.314, 1.683], [0.967, 6.655, 4.938], [2.399, 5.093, 2.18], [8.292, 6.962, 3.402], [4.269, 4.516, 3.902], [3.23, 7.304, 3.607]], "Te": [[7.375, 6.335, 1.819], [10.269, 2.788, 3.477], [1.305, 1.427, 0.449], [3.893, 10.853, 6.114], [0.841, 3.515, 6.904], [4.121, 10.237, 9.727], [0.17, 8.84, 8.194], [9.617, 3.544, 9.835], [3.241, 7.866, 1.702], [4.834, 6.076, 9.986], [3.643, 3.058, 8.374]]}}, "run_times": ["melt and quench on the learned potential PET-MAD-S 1.6 (with VASP's single points, to correct its pressure), 6 runs (99 to 102 atoms): 5,411 to 10,144 s each on 4 vCPUs (Intel Xeon).", "r²SCAN+rVV10 relaxation in VASP, 6 runs (99 to 102 atoms): 263 to 749 s each on 16 vCPUs (AMD EPYC, Intel Xeon).", "r²SCAN response to a field in VASP, 4 runs (99 to 102 atoms): 736 to 3,347 s each on 16 vCPUs (AMD EPYC, Intel Xeon).", "r²SCAN+rVV10 force constants in VASP, 4 runs (99 to 102 atoms): 582 to 870 s each on 16 vCPUs (AMD EPYC, Intel Xeon).", "r²SCAN+rVV10 elastic constants in VASP, 6 runs (99 to 102 atoms): 529 to 1,197 s each on 16 vCPUs (AMD EPYC, Intel Xeon).", "HSE06 levels in VASP, 4 runs (99 to 102 atoms): 138 to 270 s each on 16 vCPUs (AMD EPYC, Intel Xeon).", "r²SCAN optical spectrum in VASP, 4 runs (99 to 102 atoms): 436 to 2,209 s each on 16 vCPUs (AMD EPYC, Intel Xeon).", "r²SCAN response to a field in VASP (again, by damped steps, as the Born charges had missed their sum rule) (102 atoms): 2,201 s on 16 vCPUs (AMD EPYC)."]}